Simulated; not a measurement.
{"formula": "Pu7AsBr12", "space_group": "R-3", "property": "magnetic ordering temperature, exchange couplings and magnons", "method": {"name": "r²SCAN linear response, with a classical Monte Carlo", "program": "The DFT code and UppASD 6.0.2", "known_error": "Our tests had too few crystals with such spins to give its error, but a weak ferromagnet's temperature can be over ten times too high."}, "notes": ["These values belong to the calculated collinear order, which may well not be the real one, and another order would have others.", "The spins are turned slightly, with all the electrons free to relax, and the energy is mapped on E = −Σ J e·e over pairs of unit vectors, so a positive J favours parallel spins.", "The response is on a k-mesh of 162 points, with 212 empty bands and a smearing of 0.1 eV.", "The response leaves out the U with which the crystal was relaxed.", "The Curie–Weiss temperature is much rougher than an ordering temperature, and can have the wrong sign where couplings compete.", "An element's sites are numbered as they come in the structure.", "The remaining notes are on the crystal's structure and ground state.", "The ground state's moments on plutonium are the spins alone, without the orbital moments that spin–orbit coupling brings. The real moments on plutonium, and their order, may be quite different, and in many such metals they vanish.", "r²SCAN+U can choose the wrong magnetic order, or give one to a crystal that really has none."], "caution": "Some of these results are doubtful; see the notes after them.", "values": {"curie_temperature_K": null}, "structure": {"cell": {"a": 15.289, "c": 10.753}, "sites": [["Pu", "3a", 0, 0, 0], ["Pu", "18f", 0.0448, 0.1755, 0.3417], ["As", "3b", 0, 0, 0.5], ["Br", "18f", 0.0237, 0.5852, 0.1609], ["Br", "18f", 0.0449, 0.174, 0.8286]], "relaxed_in": "r²SCAN+U (U = 1 eV on Pu)", "starting_structure": "a calculated one from the Alexandria database"}, "ground_state": {"method": "r²SCAN+U", "program": "dft", "energy_above_hull_meV_per_atom": 4, "magnetic_order": "ferromagnetic"}, "notes_on_the_results": {"notes": ["Because of the f moments of Pu, none of the figures below is given as a value.", "An oxide or a halide without a gap is often a false metal, whose couplings can be far from the real crystal's.", "In this calculation it is a metal. Its spins are Pu1 5.86 and Pu2 5.86 μB, with what they induce around them. The moment on As (0.15 μB) counts as induced, and not as a spin. Spin–orbit coupling is left out, and the functional describes the f moments of Pu badly, so what follows may be far from the truth.", "The chief couplings in meV, each with the first atom's number of such neighbours: Pu2–Pu2 +15.6 (4 at 4.18 Å), +20.2 (1 at 4.38 Å), +19.0 (1 at 5.91 Å), +4.6 (2 at 6.06 Å); Pu1–Pu2 +8.3 (6 at 4.40 Å).", "All of one atom's couplings add up to: Pu1 +53.6, Pu2 +124 meV. The model fades them out between 7 and 14 Å, and each sum is of the faded ones, though the chief couplings are given whole.", "In the model this order is stable against every small turn, so no spiral, canting or other order lies lower.", "In a classical Monte Carlo (UppASD) it orders at 300 K, against 460 K in mean field. The Curie–Weiss temperature is +440 K.", "Magnons, by UppASD's linear spin-wave theory without anisotropy: their band is 57 meV wide, and the stiffness D of ħω = Dq² is 129 meV Å², the geometric mean of three principal values that run from 110 to 140. That is an exchange stiffness A of 2.9 pJ/m. The higher magnons would be broadened by the electrons' spin flips.", "The remaining notes are on the crystal's structure and ground state.", "The crystal comes out as a metal with its U, which suits insulators: a U favours moments, and an order of charges or orbitals that would open a gap can be missed.", "Spin–orbit coupling takes the ground state's density of states at the Fermi level from 0.60 to 0.91 per eV per atom. So large a change may come from a sharp peak, and is then unreliable."]}, "run_times": {"this_property": ["r²SCAN single point (20 atoms, 3×3×3 k-mesh, spin-polarised, light settings): 41 s on 16 vCPUs (Intel Xeon).", "r²SCAN single point with exchange couplings (20 atoms, 162 k-points, spin-polarised): 51 min on 32 vCPUs (Intel Xeon).", "UppASD, classical Heisenberg Monte Carlo temperature scan with the model's ground state and spin waves (7 spins and 376 couplings per cell, supercells of some thousands of spins): 41 s on 16 vCPUs (AMD EPYC).", "Together these used 27 vCPU-hours."]}}